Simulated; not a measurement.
{"formula": "Sb2SiTe4", "space_group": "R-3m", "property": "band gap under pressure", "method": {"name": "r²SCAN+rVV10, from cells of slightly less and more volume with the shape and atoms relaxed, at 0 K", "program": "dft", "known_error": "In our tests of r²SCAN on nine mostly stiff crystals without moments, the gap's dE/d ln V was on average 1.0 eV from the measured one and its dE/dP 7 meV per GPa, though a soft crystal's error per GPa can be many times that."}, "notes": ["Its molecules, chains or layers are only weakly bound to one another, so the modulus, and any slope per GPa, is rough.", "The remaining notes are on the crystal's structure and ground state.", "Without spin–orbit coupling, a narrow gap in r²SCAN+rVV10 of a compound of Sb, Te, Hg or Tl can be too wide as well as too narrow.", "With spin–orbit coupling a gap in r²SCAN+rVV10 is usually too narrow, so it needn't be nearer the real one than the gap without."], "caution": "Some of these results are doubtful; see the notes after them.", "structure": {"cell": {"a": 4.22, "c": 41.272}, "sites": [["Sb", "6c", 0, 0, 0.4215], ["Si", "3a", 0, 0, 0], ["Te", "6c", 0, 0, 0.13], ["Te", "6c", 0, 0, 0.2947]], "relaxed_in": "r²SCAN+rVV10", "starting_structure": "a calculated one from the Alexandria database"}, "values": {"gap_slope_with_pressure_meV_per_GPa": null, "gap_slope_with_log_volume_eV": null, "least_direct_gap_slope_with_log_volume_eV": 6.69, "hydrostatic_bulk_modulus_GPa": 33.0}, "ground_state": {"method": "r²SCAN+rVV10", "program": "dft", "energy_above_hull_meV_per_atom": 110, "band_gap_eV": 0.2, "band_gap_with_spin_orbit_eV": 0.0, "magnetic_order": "none"}, "notes_on_the_results": {"notes": ["With 1% less and more volume (steps of 0.01 in ln V), and the shape and atoms relaxed, the pressure changes by +0.35 and −0.31 GPa, which is a bulk modulus of 33.0 GPa. Each 1% of volume changes a by 0.20% and c by 0.60%.", "The r²SCAN+rVV10 gap changes by −56 meV when squeezed and by +47 meV when stretched. Those make no single slope, as the bottom of the conduction bands moves to another k-point when squeezed. The squeezed side alone gives a dE/d ln V of 5.58 eV and the stretched side 4.68, and neither counts as a result.", "The least direct gap changes by −67 meV when squeezed and by +67 meV when stretched, so its dE/d ln V is 6.69 eV and its dE/dP is −203.0 meV per GPa.", "Spin–orbit coupling closes the gap in r²SCAN+rVV10, so these values, which leave it out, may be far off."]}, "run_times": {"this_property": ["r²SCAN+rVV10 relaxation in a fixed cell, 7 runs (7 atoms, 196 k-points): from 5 s (1 step) to 10 s (4 steps) on 16 vCPUs (AMD EPYC), summing to 49 s.", "r²SCAN+rVV10 single point with band energies, 3 runs (7 atoms, 121 k-points): from 6 s (bands at 90 k-points) to 7 s (bands at 91 k-points) on 16 vCPUs (AMD EPYC), summing to 20 s.", "Together these used 18 vCPU-minutes."]}}